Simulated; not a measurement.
{"defect": "interstitial O", "place": "8.6 Å from the electrode's outer plane at interface 1, in the amorphous Al₂O₃", "stack": "amorphous Al₂O₃ between W(110) electrodes with 6.2 more O per nm²", "series": ["Interstitial O, in a stack of amorphous Al₂O₃ between W(110) electrodes with 6.2 more O per nm², by its depth", "Interstitials in the middle of the oxide, in a stack of amorphous Al₂O₃ between W(110) electrodes with 6.2 more O per nm², by the element", "Interstitial O in the middle of the oxide, for amorphous Al₂O₃ between electrodes, by the electrode"], "model": "The clean cell has 259 atoms and an area of 114 Å², with sides of 10.4 and 11.0 Å. It repeats the electrode and the oxide with no vacuum, so it's a shorted capacitor with two interfaces, whose outer planes of metal are 19.1 Å apart. The electrode is 5 atomic planes of bcc W(110). It has r²SCAN's lattice. The oxide has 7 O atoms beyond its formula for each interface. So thin a glass lies partly in layers along the electrodes. The learned potential PET-MAD melted the oxide and cooled it over 19 ps to its bulk's density, with springs that kept the electrode whole and the layers from mixing. r²SCAN took the lowest of 3 such stacks, tried 14 local disturbances on it (none of the last round lowered it by over 0.06 eV), and relaxed its atoms and period. It is one model, and a real interface has many structures. A barrier comes from a straight line through the oxide's inner potentials, extended towards the metal, though in a glass they can bend. ", "method": "Plane-wave PAW DFT, with waves that fade out about a cutoff of 510 eV and end at 561, a shifted 2×2×1 k-mesh and 0.2 eV of Gaussian smearing, extrapolated to none. The meta-GGA r²SCAN and the screened hybrid HSE06 each relaxed all the atoms, and the meta-GGA LAK is a single point on r²SCAN's structures. Each functional's last run had a search for lower electronic states, and a free spin unless a note says otherwise. A hybrid gives the oxide the widest gap of these, and is the least suited to the metal. The learned potential PET-MAD relaxed 30 starts at this site. r²SCAN relaxed 3 of the resulting forms, and then the lowest with its ions moved as for a higher and a lower charge. HSE06 began from r²SCAN's lowest, from any near rival of another charge, and with those moves if a level lay near the Fermi level. Before r²SCAN's lowest form was chosen, another learned potential relaxed 64 distortions of the best so far, and r²SCAN relaxed 2 of the new forms that it gave. The lattice is the clean stack's. Every formation energy includes r²SCAN's step to a 4×4×1 mesh, which is +0.02 eV. The oxide's band edges are its bulk's in the same functional, lined up by the potential at its inner atoms. A glass's lie in the tails of its bands. The cell is neutral, so any charge on the defect comes from the electrodes, whose Fermi level sets it. Every value is for this cell's 8.8 × 10¹³ defects per cm², with no correction to a lone defect. Inside the oxide that density favours smaller charges, lowers a positive defect's levels and raises a negative one's. No value has vibrations or temperature.", "known_errors": "Against 10 measured barriers for electrons, in stacks with stoichiometric interfaces, HSE06 was 1.34 eV off on average (42% of their size), mostly too low. That failed our check, as it did no better between like cases than predicting no change. Against 8 measured barriers for electrons, in stacks with oxidised interfaces, HSE06 was 0.80 eV off on average (25% of their size), mostly too low. That failed our check, as it did no better between like cases than predicting no change. A defect's shift of the barrier had the measured sign in 9 of 9 cases in HSE06, as a median over sites, though 7 of those medians were under 0.1 eV. No formation energy or size of a shift was checked. Where this model's barriers differ from a real gate's, a defect inside the oxide can take another charge there, and its energy differs by about its charge times that. In r²SCAN, doubling the cell's area (at one k-point) lowered the formation energies of charged defects inside the oxide by 0.07 to 0.21 eV in HfO₂ (four cases, averaging 3.5% of their mean size) and by 0.4 to 0.5 eV in SiO₂ (three, 23%). It moved two in amorphous Al₂O₃ by −0.1 and +0.7 eV, the second of which had rebuilt the small cell's glass, and two at an interface by up to 0.06 eV. A harder search, from other random starts, agreed within 0.02 eV in 22 of 23 sampled cases, and lowered one O vacancy in a glass by 1.4 eV (23%). Both used only PET-MAD. Further starts from another learned potential lowered 5 of 50 cases by over 0.1 eV, by a median of 0.4 eV (19%) and up to 4.8, and the method says whether this case had those. No search annealed, so a lower form can still be missed, above all in a glass.", "notes": ["In HSE06 and r²SCAN the bonding also changed over 5 Å from the defect (Al216–O254), which is particular to this model, and the bands' shifts include that dipole.", "By a continuum model that is good to about a factor of two, with a charge of −2 its periodic copies raise the formation energy by roughly 0.5 eV, against a lone defect's between the same electrodes.", "Only places within 3 to 4 Å of one void were tried, and in a glass a search from 1 Å away has ended half an eV apart.", "In LAK the program warned that some Bader basins are unstable, as they can be in a metal, so those atoms' charges are less sure."], "conventions": "A formation energy exchanges atoms with O₂ molecules. Edges and peaks count from the Fermi level, and the near atoms' places from the defect, with z rising through the oxide from interface 1 to 2. The barrier runs from the Fermi level to the oxide's conduction edge, and HSE06's is for its own relaxed stack. The bands' shift fades towards a far electrode because the two are shorted. A peak is one in the density of Kohn–Sham states on the oxide's atoms near the defect, between −5 and +2.8 eV, and isn't a charge transition level. An orbital of both spins that lay wholly on those atoms would count as two states. The defect's charge state counts from the clean site, and is inferred from the count of electrons, the spin and the electrode's gain of Bader electrons, where those agree. Other charge states are given if they were found within 0.7 eV in r²SCAN, or 0.35 in HSE06. The electrode's gain is a tenth to four fifths of the charge, since the oxide's polarisation offsets part of it, and its outer layer can take part.", "formation_energy_eV": {"HSE06": -3.53, "LAK": -3.91, "r²SCAN": -3.83}, "inferred_charge_state": {"HSE06": "−2", "LAK": "−2", "r²SCAN": "−2"}, "electron_barrier_of_the_clean_interface_eV": {"HSE06": 1.33, "LAK": 1.11, "r²SCAN": 1.11}, "agreement_of_the_functionals": {"formation_energy": "the same sign in all, with a spread of 0.38 eV, or 10% of its mean size"}, "relaxed_structure": {"HSE06": {"bonds_angstrom": {"O260": {"Al197": 1.77, "Al142": 1.91, "Al126": 2.08}}, "broken_bonds_angstrom": {"O132–Al197": 2.8, "O175–Al197": 3.09, "Al216–O254": 2.46}, "largest_move_of_a_host_atom_angstrom": {"within 5 Å": 1.22, "beyond": 0.28}, "near_atoms_angstrom": {"O260": [0.0, 0.0, 0.0], "Al197": [1.66, 0.45, -0.43], "Al142": [-1.13, 1.17, 0.99], "Al126": [-0.58, 1.08, -1.68], "O132": [-0.42, 2.32, -0.4], "O97": [1.16, 0.67, -2.22], "O139": [-1.51, -0.35, -2.32], "O207": [-2.65, 1.02, -0.28], "O209": [0.22, 2.08, 2.06], "O230": [-1.77, 0.09, 2.36], "O109": [0.58, -1.56, 2.45], "O87": [2.33, 1.77, 0.58], "Al218": [-2.82, -0.54, -1.06], "Al192": [0.86, 2.97, 0.56], "O175": [1.78, -2.6, 0.01], "Al146": [0.67, -2.9, 1.3], "O115": [3.23, -0.33, -0.67]}}, "r²SCAN": {"bonds_angstrom": {"O260": {"Al197": 1.77, "Al142": 1.91, "Al126": 2.09}}, "broken_bonds_angstrom": {"O132–Al197": 2.81, "O175–Al197": 3.07, "Al216–O254": 2.48}, "largest_move_of_a_host_atom_angstrom": {"within 5 Å": 1.23, "beyond": 0.3}}}, "other_minima_without_the_electronic_search": {"r²SCAN": [{"eV_higher": 0.04, "bonded_to": "three Al"}, {"eV_higher": 0.15, "bonded_to": "two Al"}, {"eV_higher": 0.35, "bonded_to": "three Al"}, {"eV_higher": 3.99, "bonded_to": "two Al and one O"}]}, "electrons": {"HSE06": {"oxide_edges_nearest_the_defect_in_the_clean_stack_eV": {"valence": -4.03, "conduction": 1.4}, "those_edges_as_the_layer_of_defects_shifts_them_eV": {"valence": -2.9, "conduction": 2.54}, "peaks_that_it_adds_in_that_gap": [{"eV": -2.61, "state": "filled", "states_on_the_near_atoms": 1.7, "mostly_on": ["O260", "O132"]}], "bader_electrons_gained_by_the_electrode": -0.95, "bader_charges": {"O260": -1.7, "Al197": 2.56, "Al142": 2.59, "Al126": 2.58}, "their_changes_from_the_clean_stack": {"Al197": -0.02, "Al142": 0.01, "Al126": 0.01}, "spin_on_the_near_atoms_muB": 0.0, "shift_of_the_oxide's_bands_eV_by_distance_from_that_interface": {"4 Å": 0.56, "6 Å": 1.05, "10 Å": 1.07, "13 Å": 0.76, "16 Å": 0.33}}, "LAK": {"oxide_edges_nearest_the_defect_in_the_clean_stack_eV": {"valence": -3.31, "conduction": 1.17}, "those_edges_as_the_layer_of_defects_shifts_them_eV": {"valence": -2.15, "conduction": 2.33}, "peaks_that_it_adds_in_that_gap": [{"eV": -1.92, "state": "filled", "states_on_the_near_atoms": 1.8, "mostly_on": ["O260", "O132"]}], "bader_electrons_gained_by_the_electrode": -1.0, "bader_charges": {"O260": -1.71, "Al197": 2.58, "Al142": 2.6, "Al126": 2.6}, "their_changes_from_the_clean_stack": {"Al197": -0.02, "Al142": 0.01, "Al126": 0.01}, "spin_on_the_near_atoms_muB": 0.0, "shift_of_the_oxide's_bands_eV_by_distance_from_that_interface": {"4 Å": 0.56, "6 Å": 1.07, "10 Å": 1.11, "13 Å": 0.77, "16 Å": 0.34}}, "r²SCAN": {"oxide_edges_nearest_the_defect_in_the_clean_stack_eV": {"valence": -3.2, "conduction": 1.17}, "those_edges_as_the_layer_of_defects_shifts_them_eV": {"valence": -2.06, "conduction": 2.31}, "peaks_that_it_adds_in_that_gap": [{"eV": -1.82, "state": "filled", "states_on_the_near_atoms": 1.8, "mostly_on": ["O260", "O132"]}], "bader_electrons_gained_by_the_electrode": -0.94, "bader_charges": {"O260": -1.7, "Al197": 2.57, "Al142": 2.6, "Al126": 2.59}, "their_changes_from_the_clean_stack": {"Al197": -0.02, "Al142": 0.01, "Al126": 0.01}, "spin_on_the_near_atoms_muB": 0.0, "shift_of_the_oxide's_bands_eV_by_distance_from_that_interface": {"4 Å": 0.55, "6 Å": 1.06, "10 Å": 1.09, "13 Å": 0.76, "16 Å": 0.34}}}, "run_times": ["search of the defect's forms with the learned potential PET-MAD (260 atoms): 413 s on 16 vCPUs (Intel Xeon).", "relaxation with r²SCAN, 2 runs (259 atoms): 66 to 395 s each on 16 vCPUs (AMD EPYC).", "single point with r²SCAN, 4 runs (259 to 260 atoms): 133 to 469 s each on 32 vCPUs (AMD EPYC, Intel Xeon).", "relaxation with r²SCAN, 7 runs (260 atoms): 571 to 731 s each on 32 vCPUs (AMD EPYC 9755, Intel Xeon).", "relaxations with a learned potential, and not DFT (260 atoms): 10 s on one shared H100.", "single point with HSE06, 2 runs (259 atoms): 111 to 115 s each on one H200.", "relaxation with HSE06 (259 atoms): 29 s on one H200.", "relaxation with HSE06 (260 atoms): 1,524 s on 60 vCPUs (Intel Xeon).", "single point with HSE06 (260 atoms): 148 s on one H100.", "relaxation with HSE06 (259 atoms): 47 s on one H100.", "single point with LAK, 2 runs (259 to 260 atoms): 511 to 2,206 s each on 32 vCPUs (AMD EPYC, Intel Xeon)."]}